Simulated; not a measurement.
{"formula": "ZrAuInGa", "space_group": "Pmmm", "property": "plasma frequency and Fermi velocity", "method": {"name": "r²SCAN", "program": "The DFT code and BoltzTraP2 26.3.1", "known_error": "In our tests on 28 metals, its plasma frequencies missed the measured ones by 13% in the median and were mostly too high, most of all in the magnets Fe and FeSn, at 1.7 and 2.6 times the measured."}, "notes": ["BoltzTraP2 interpolated the bands from 432 irreducible k-points. The sums over the Fermi surface are at 300 K, without spin–orbit coupling. The plasma frequency is Drude's, unscreened. All electrons are taken to have one mean free path λ, which isn't calculated. Correlations that make electrons heavier are left out."], "structure": {"cell": {"a": 4.121, "b": 4.135, "c": 4.478}, "sites": [["Zr", "1a", 0, 0, 0], ["Au", "1d", 0.5, 0, 0.5], ["In", "1g", 0, 0.5, 0.5], ["Ga", "1f", 0.5, 0.5, 0]], "relaxed_in": "r²SCAN", "starting_structure": "a calculated one from the Alexandria database"}, "values": {"plasma_frequency_eV": 4.78, "rms_fermi_velocity_1e5_m_per_s": 7.25, "resistivity_times_mean_free_path_1e-16_ohm_m2": 16.6, "lowest_plasma_frequency_eV": 3.87, "highest_plasma_frequency_eV": 5.22, "resistivity_times_mean_free_path_along_best_axis_1e-16_ohm_m2": 13.3, "resistivity_times_mean_free_path_along_worst_axis_1e-16_ohm_m2": 25.4}, "ground_state": {"method": "r²SCAN", "program": "dft", "energy_above_hull_meV_per_atom": 72, "magnetic_order": "none"}, "notes_on_the_results": {"notes": ["The plasma frequency is 5.22 eV along b, 5.13 along a and 3.87 along c, with a root mean square of 4.78. On their own k-mesh, these sums have 0.32 states per eV and atom at the Fermi level.", "The resistivity times λ is 13.3 × 10⁻¹⁶ Ω m² along b, 15.2 along a and 25.4 along c, with a harmonic mean of 16.6."]}, "run_times": {"this_property": ["r²SCAN single point with band energies, 3 runs (4 atoms, 588 k-points): from 12 s (bands at 432 k-points) to 15 s (bands at 164 k-points) on 4 vCPUs (AMD EPYC), summing to 41 s.", "BoltzTraP2, band interpolation and Boltzmann transport, 2 runs (4 atoms, 3 bands): 5 s (164 irreducible k-points) and 6 s (432 irreducible k-points) on 4 vCPUs (AMD EPYC).", "Together these used 3.5 vCPU-minutes."]}}